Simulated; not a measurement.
{"formula": "Li3AlN2", "space_group": "Ia-3", "property": "point defect", "of": {"defect": "interstitial N"}, "method": {"name": "r²SCAN supercell at one k-point, searched from several starting structures in PBEsol, relaxed in VASP, given its energies by single points in our DFT code, corrected for its size, and set against HSE06's band edges", "program": "VASP 6.6.1 for the supercells' structures, with our DFT code for their energies, our DFT code for the band edges and the permittivity, and pydefect 0.10.1 for the correction", "known_error": "This sort of defect wasn't checked systematically, but donors' levels deeper than 0.1 eV were 0.4 eV from measured ones on average, and anion vacancies' 0.6 eV, and localised holes were up to 0.8 eV too deep; formation energies were 0.5 eV off for Schottky and Frenkel pairs, nearly all in halides, and a like calculation of neutral oxygen vacancies was 0.8 eV off. All those tests but the oxygen vacancies' had VASP's energies for the supercells, and not our DFT code's. The cells weren't relaxed again in our DFT code, which would usually change the energies only slightly. A capture's relaxation and emission peak are more sensitive to that."}, "notes": ["Aligned by the mean electrostatic potential, HSE06's valence-band top lies 0.64 eV below r²SCAN's, and its conduction-band bottom 0.07 eV below r²SCAN's, whose gap is 3.57 eV with the supercell's settings. Unless it is said below, a deep level stays put while those edges move, so its depth changes by that edge's shift.", "N₂ is taken as no richer than at 1000 K and 1 bar, and all else is at 0 K.", "The remaining notes are on the crystal's structure and ground state.", "The gap in r²SCAN is typically 20 to 30% too narrow, by our tests."], "caution": "Some of these results are doubtful; see the notes after them.", "structure": {"cell": {"a": 9.425}, "sites": [["Li", "48e", 0.1112, 0.1515, 0.3757], ["Al", "16c", 0.1154, 0.1154, 0.1154], ["N", "8a", 0, 0, 0], ["N", "24d", 0.217, 0, 0.25]], "relaxed_in": "r²SCAN", "starting_structure": "a measured one from the Crystallography Open Database"}, "values": {"host_band_gap_eV": 4.15, "stable_charges": [2, 1, 0, -1], "transition_levels": [{"charges": "+2/+1", "above_valence_band_eV": 0.67, "below_conduction_band_eV": 3.48}, {"charges": "+1/0", "above_valence_band_eV": null, "below_conduction_band_eV": null}, {"charges": "0/-1", "above_valence_band_eV": 2.78, "below_conduction_band_eV": 1.37, "kind": "hole localised at the defect"}], "formation_energy_with_fermi_level_at_valence_band_top_eV": {"+3": 2.31, "+2": 1.96, "+1": 2.63, "0": 4.21, "-1": 6.99, "-2": 11.99, "-3": 15.91}, "formation_energy_with_fermi_level_in_mid_gap_eV": 4.21, "growth_for_these_energies": {"favours_the_defect": "most", "chemical_potentials_from_elements_at_0_K_eV": {"N": -1.03}, "in_equilibrium_with": ["N₂ gas at 1000 K and 1 bar"]}, "opposite_growth": {"chemical_potentials_from_elements_at_0_K_eV": {"N": -2.71}, "in_equilibrium_with": ["elemental Li", "solid AlN from the Materials Project"], "adds_to_formation_energy_eV": 1.68}, "unpaired_electrons": {"+2": 1, "+1": null, "0": 1, "-1": 0}, "capture_of_a_carrier": {"charge_before": 0, "captures": "electron", "zero_phonon_line_eV": 1.37, "relaxation_energy_eV": 0.63, "mean_phonon_energy_meV": 105, "huang_rhys_factor": 6.0, "classical_barrier_to_nonradiative_capture_eV": 0.22, "emission_peak_if_radiative_eV": 0.74, "emission_width_at_300_K_eV": 0.61}}, "ground_state": {"method": "r²SCAN", "program": "our DFT code", "energy_above_hull_meV_per_atom": 0, "magnetic_order": "none"}, "notes_on_the_results": {"notes": ["Charges from +3 to −3 were calculated, in a supercell of 96 atoms whose images lie 9.4 Å apart. There, at one mean-value k-point, away from Γ, VASP relaxed 27 defect structures with PBEsol, and then, with r²SCAN, the best at each charge that the defect held. A relaxation stops, often at its first step in the second functional, once it is predicted to gain under 4 meV more in the first or 8 meV in the second, and that gain is counted. One that runs out of steps may have up to 50 meV left. The size correction (after Kumagai and Oba) uses a static permittivity of 9.0.", "The formation energies and levels are from single points in our DFT code with r²SCAN, at the same k-point, on the structures that VASP relaxed: the perfect cell's and the defect's at charges of +3, +2, +1, 0, −1, −2 and −3, and also as the trapped hole distorts it. The elements' energies are our DFT code's too, as the chemical potentials are. The structures, the spins, the orbitals that decide which states count and the relaxation that follows a capture are VASP's. So are r²SCAN's own gap and band edges above.", "The level (+1/0) isn't settled, since if the localised hole comes out too deep, it comes out too near the valence band. The crossing (+1/−1) doesn't depend on that, and lies 2.18 eV above the valence-band top. At the level (0/−1) the hole is localised on and around one N (one with 1 N neighbour). Its energy is taken from the orbital that it empties, in the distorted cell with that orbital filled, since r²SCAN would spread it out, and moves with the valence-band top from r²SCAN to HSE06.", "At a charge of −1, it has 1 N at 1.46 Å and 1 Li at 1.78 Å, and one N atom has moved 0.7 Å away from it. At a charge of +1, with two unpaired electrons and 76% of the atoms' spin on two N, it has 1 N at 1.29 Å. At a charge of +2, with one unpaired electron and 76% of the atoms' spin on two N, it has 1 N at 1.21 Å. At a charge of 0 the defect has the localised hole. 34% of its orbital is on one N, with 33% on another N nearby. The first N's bond to N, of 1.46 Å, shortens by 0.08 Å. Farther out, two Li at 1.92 to 2.08 Å move most, by 0.09 Å.", "At a charge of +3 it or the atoms near it can rearrange, but the best such structure that was found misses being stable by 0.35 eV where it comes nearest: it has 1 N at 1.19 Å.", "From its element at 0 K, whatever else that would form, it costs 1.03 eV less.", "At a charge of 0 the defect can capture an electron from the conduction-band bottom, which frees 1.37 eV. The atoms then move, by 0.7 amu^½ Å in mass-weighted distance, and give 0.63 eV to phonons, so the emission peaks at 0.74 eV. Of that relaxation, 0.24 eV is the correction for the cell's size, mostly for the ions' polarisation beyond it. The motion and its forces are only those within the cell. By the forces that set off that motion, the phonons' mean energy is 105 meV, and so the Huang–Rhys factor is 6.0. That makes the band 0.60 eV wide at half its height in the cold, and 0.61 eV at 300 K. The two states' parabolas cross 0.22 eV up, which is the classical barrier to capture without light. Any error in HSE06's gap passes into these energies. Stiff modes rule the phonons' mean energy, so the Huang–Rhys factor is a lower bound. In our tests in GaN, this method's emission peaks were 0.15 to 0.9 eV too low.", "The spin isn't settled, since with no unpaired electrons the charge of +1 lies only about 0.15 eV higher than with two.", "These numbers aren't settled, and are only for information. Counted from the valence-band top, the runs put the level (+1/0) at 1.58 eV.", "The size correction reaches 2.2 eV, so the energy at a charge of +3 and −3 is less sure. Each charge's spin was chosen at a k-point that splits degenerate levels, and in PBEsol unless another came close there, so a higher one may be the true one. Only its likeliest places were calculated, so a lower one may have been missed. Only the nearest neighbours are listed, so longer bonds may be left out. HSE06 often makes so wide a gap too narrow, by a few tenths of an eV or, in the widest, by over 2 eV, so levels may lie further from one edge or both than is given, and one just inside the true gap may be missed. The edges' error also passes into the formation energies of charged states, and of those with a shallow or localised carrier."]}, "run_times": {"this_property": ["Our DFT code, r²SCAN single point (48 atoms, 3×3×3 k-mesh): 11 s on 4 vCPUs (Intel Xeon Platinum 8488C).", "Our DFT code, HSE06 single point with band energies (48 atoms, 3×3×3 k-mesh, bands at 2 k-points): 88 s on 16 vCPUs (Intel Xeon).", "Our DFT code, r²SCAN single point with band energies (48 atoms, 4×4×4 k-mesh, bands at 4 k-points): 7 s on 16 vCPUs (Intel Xeon).", "Our DFT code, r²SCAN DFPT Γ-point phonons, permittivity and Born charges with their ground state (48 atoms, 3×3×3 k-mesh, further k-points of its own for the field's response): 2.5 min on 4 vCPUs (Intel Xeon 6975P-C).", "pydefect, finite-size charge corrections, 38 runs: 2 to 4 s each on 4 vCPUs (AMD EPYC), summing to 79 s.", "Our DFT code, r²SCAN single point, 9 runs (1 k-point): from 13 s (97 atoms, charged cell) to 31 s (97 atoms, spin-polarised, charged cell) on 4 vCPUs (Intel Xeon), summing to 3.2 min.", "Our DFT code, r²SCAN single point with band energies (48 atoms, 4×4×4 k-mesh, bands at 12 k-points): 17 s on 4 vCPUs (Intel Xeon).", "Its runs, timed or not, include those on the perfect crystal, and any on an element, but not those behind its hull of competing phases."]}}